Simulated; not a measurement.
{"series": "Permittivity and gap: rutile TiO₂ with 4 M for Ti and 4 Ta for Ti in 8 formula units, in the lowest arrangement found, stress-free", "what_changes": "M", "about": "These values are gathered from the members' own records, and the series may have further members that aren't given here. A pair of members is compared in the methods that have both. The methods disagree on it if two put it in opposite orders, each by more than any stated margin, and it's otherwise too close to tell if one is within that margin. Signs are counted likewise. A percentage is null where the mean size is within the margin. Agreement between methods doesn't show that they're right.", "quantities": [{"quantity": "1000 over the mean static permittivity", "methods_and_checks": ["DFT in VASP at 0 K, in small ordered cells, from structures that the learned potential PET-MAD proposed. Each functional has its own relaxations. A ferroelectric cell's permittivity is that of one frozen domain. So a dopant or strain that makes it more polar can lower it here, and yet raise it at room temperature, by bringing the Curie point nearer. No such permittivity has a check against measurements. Of the checks against measurements that bear on such cells, r²SCAN+rVV10 passed 1 and missed 3, as the members' records say. It missed the check of changes with doping and alloying. A doped cell is one arrangement in one shape of cell, either of which can decide the sign of a change. Undoped rutile TiO₂ is much too soft here. Its permittivity in r²SCAN+rVV10 is about 270 along a and 440 along c, against a measured 90 and 167 at room temperature, and 115 and 251 at 4 K (Samara and Peercy). So it probably turns polar too readily with strain or dopants. In PBEsol even the stress-free crystal distorts, by its vibration at (½, ½, ¼), which the real one doesn't."], "members": [{"member": "Al", "note": "As the cell repeats, its added Al and Ta atoms form an endless network of sites under 4.7 Å apart.", "r²SCAN+rVV10": 38.6, "PBEsol": 35.7, "LDA": 37.6}, {"member": "Ga", "note": "As the cell repeats, its added Ga and Ta atoms form an endless network of sites under 4.7 Å apart.", "r²SCAN+rVV10": 33.4, "PBEsol": 30.8, "LDA": 32.8}, {"member": "In", "note": "As the cell repeats, its added In and Ta atoms form an endless network of sites under 4.7 Å apart.", "r²SCAN+rVV10": 35.6, "PBEsol": 33.8, "LDA": 36.4}, {"member": "Sc", "note": "As the cell repeats, its added Sc and Ta atoms form an endless network of sites under 4.7 Å apart.", "r²SCAN+rVV10": 29.7, "PBEsol": 27.4, "LDA": 29.8}], "agreement": {"margin": 0.5, "all methods": {"on_each_member's_sign": {"agree": 4, "disagree": 0}, "on_each_pair's_order": {"agree": 6, "disagree": 0}}, "PBEsol against r²SCAN+rVV10": {"on_each_member's_sign": {"agree": 4, "disagree": 0}, "on_each_pair's_order": {"agree": 6, "disagree": 0}, "mean_difference": -2.4, "mean_absolute_difference_as_percent_of_the_mean_size": 7.0, "mean_absolute_difference_in_changes_between_members_as_percent_of_their_mean_size": 12.5}, "LDA against r²SCAN+rVV10": {"on_each_member's_sign": {"agree": 4, "disagree": 0}, "on_each_pair's_order": {"agree": 6, "disagree": 0}, "mean_difference": -0.175, "mean_absolute_difference_as_percent_of_the_mean_size": 1.8, "mean_absolute_difference_in_changes_between_members_as_percent_of_their_mean_size": 21.1}}}, {"quantity": "the permittivity between fields of ±1 MV/cm along the most polarisable axis", "methods_and_checks": ["DFT in VASP at 0 K, in small ordered cells, from structures that the learned potential PET-MAD proposed. Each functional has its own relaxations. Of the checks against measurements that bear on such cells, r²SCAN+rVV10 passed none and missed 1, as the members' records say. A doped cell is one arrangement in one shape of cell, either of which can decide the sign of a change."], "members": [{"member": "Al", "note": "As the cell repeats, its added Al and Ta atoms form an endless network of sites under 4.7 Å apart.", "r²SCAN+rVV10": 29.9, "PBEsol": 32.7, "LDA": 30.9}, {"member": "Ga", "note": "As the cell repeats, its added Ga and Ta atoms form an endless network of sites under 4.7 Å apart.", "r²SCAN+rVV10": 34.2, "PBEsol": 36.2, "LDA": 33.9}, {"member": "In", "note": "As the cell repeats, its added In and Ta atoms form an endless network of sites under 4.7 Å apart.", "r²SCAN+rVV10": 31.9, "PBEsol": 33.5, "LDA": 30.8}, {"member": "Sc", "note": "As the cell repeats, its added Sc and Ta atoms form an endless network of sites under 4.7 Å apart.", "r²SCAN+rVV10": 35.6, "PBEsol": 38.4, "LDA": 35.1}], "agreement": {"margin": 1.1, "all methods": {"on_each_member's_sign": {"agree": 4, "disagree": 0}, "on_each_pair's_order": {"agree": 5, "disagree": 0, "too_close_to_tell": 1}}, "PBEsol against r²SCAN+rVV10": {"on_each_member's_sign": {"agree": 4, "disagree": 0}, "on_each_pair's_order": {"agree": 5, "disagree": 0, "too_close_to_tell": 1}, "mean_difference": 2.3, "mean_absolute_difference_as_percent_of_the_mean_size": 7.0, "mean_absolute_difference_in_changes_between_members_as_percent_of_their_mean_size": 22.7}, "LDA against r²SCAN+rVV10": {"on_each_member's_sign": {"agree": 4, "disagree": 0}, "on_each_pair's_order": {"agree": 5, "disagree": 0, "too_close_to_tell": 1}, "mean_difference": -0.225, "mean_absolute_difference_as_percent_of_the_mean_size": 2.2, "mean_absolute_difference_in_changes_between_members_as_percent_of_their_mean_size": 33.5}}}, {"quantity": "the gap, in eV", "methods_and_checks": ["DFT in VASP at 0 K, in small ordered cells, from structures that the learned potential PET-MAD proposed. Each functional has its own relaxations, but for the hybrids and any G₀W₀, which are on the r²SCAN+rVV10 structures. Of the checks against measurements that bear on such cells, HSE06 passed 1 and missed none, as the members' records say. A doped cell is one arrangement in one shape of cell, either of which can decide the sign of a change."], "members": [{"member": "Al", "note": "As the cell repeats, its added Al and Ta atoms form an endless network of sites under 4.7 Å apart.", "r²SCAN+rVV10": 3.25, "PBEsol": 2.69, "LDA": 2.64, "HSE06": 4.34, "dielectric-dependent hybrid": 4.74}, {"member": "Ga", "note": "As the cell repeats, its added Ga and Ta atoms form an endless network of sites under 4.7 Å apart.", "r²SCAN+rVV10": 2.91, "PBEsol": 2.33, "LDA": 2.3, "HSE06": 4.04, "dielectric-dependent hybrid": 4.24}, {"member": "In", "note": "As the cell repeats, its added In and Ta atoms form an endless network of sites under 4.7 Å apart.", "r²SCAN+rVV10": 3.12, "PBEsol": 2.51, "LDA": 2.51, "HSE06": 4.23, "dielectric-dependent hybrid": 4.41}, {"member": "Sc", "note": "As the cell repeats, its added Sc and Ta atoms form an endless network of sites under 4.7 Å apart.", "r²SCAN+rVV10": 3.67, "PBEsol": 3.15, "LDA": 3.14, "HSE06": 4.77, "dielectric-dependent hybrid": 4.94}], "agreement": {"margin": 0.02, "all methods": {"on_each_member's_sign": {"agree": 4, "disagree": 0}, "on_each_pair's_order": {"agree": 6, "disagree": 0}}, "PBEsol against r²SCAN+rVV10": {"on_each_member's_sign": {"agree": 4, "disagree": 0}, "on_each_pair's_order": {"agree": 6, "disagree": 0}, "mean_difference": -0.568, "mean_absolute_difference_as_percent_of_the_mean_size": 17.5, "mean_absolute_difference_in_changes_between_members_as_percent_of_their_mean_size": 12.0}, "LDA against r²SCAN+rVV10": {"on_each_member's_sign": {"agree": 4, "disagree": 0}, "on_each_pair's_order": {"agree": 6, "disagree": 0}, "mean_difference": -0.59, "mean_absolute_difference_as_percent_of_the_mean_size": 18.2, "mean_absolute_difference_in_changes_between_members_as_percent_of_their_mean_size": 10.0}, "HSE06 against r²SCAN+rVV10": {"on_each_member's_sign": {"agree": 4, "disagree": 0}, "on_each_pair's_order": {"agree": 6, "disagree": 0}, "mean_difference": 1.11, "mean_absolute_difference_as_percent_of_the_mean_size": 34.2, "mean_absolute_difference_in_changes_between_members_as_percent_of_their_mean_size": 5.4}, "dielectric-dependent hybrid against r²SCAN+rVV10": {"on_each_member's_sign": {"agree": 4, "disagree": 0}, "on_each_pair's_order": {"agree": 6, "disagree": 0}, "mean_difference": 1.35, "mean_absolute_difference_as_percent_of_the_mean_size": 41.5, "mean_absolute_difference_in_changes_between_members_as_percent_of_their_mean_size": 29.0}}}]}